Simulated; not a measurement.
{"formula": "SrLaNi2As2", "space_group": "P-3m1", "property": "orbital make-up of the electronic states", "method": {"name": "r²SCAN, with Löwdin's projections of the states", "program": "our DFT code", "known_error": "In our tests on 61 crystals, our DFT code and VASP agreed within 0.05 eV on a centre and 1 point on a share nine times in ten, but another choice of orbitals often changes a share by 10 to 60% of itself, and typically moves a centre by 0.1 eV, or by 0.3 for an early metal's d and 0.7 for a metal's p."}, "notes": ["Our DFT code projects the states on free atoms' orbitals, made orthogonal by Löwdin's method, and our own script averages over energy, so counts and shares are approximate.", "A shell's centre is the mean energy of the middle 80% of its filled states, over all its element's atoms, and its marks are the means around their 10% and 90% points. Its count includes its share of the bonds, so a formally empty shell has one too.", "Energies are from the Fermi level, and states are counted down to −12 eV, or −17 for La 5d, As 4s and As 4p. A shell may have gaps between its marks, so its centre is a mean and needn't be a level. Weight in a distant band can pull a mark far out, and the centre too.", "Densities of states are of both spins, and are converged to about 5%, except beside narrow peaks and in dips. Those at the Fermi level are averaged over about 0.1 eV, so beside a steep edge they take in its tail.", "The rest of the states lies in shells that aren't named, such as most elements' outer s, or in no orbital, as between the atoms. Most metals' empty p shells aren't projected on, so their neighbours' counts and shares take in part of that weight.", "The empty d shell of Sr is projected on for the shares, and not for the counts.", "The d shells of Sr and La are wide enough to take in part of the neighbours' states, so their weight in the filled states and at the Fermi level can be too high.", "The f shell of La is empty in the free atom, so its count is mixed in from other states, and its weight in the filled states and at the Fermi level depends much on the projection."], "values": {"filled_shells": {"La 5d": {"electrons_per_atom": 2.1, "centre_eV": null, "lower_mark_eV": null, "upper_mark_eV": -0.6}, "La 4f": {"electrons_per_atom": 0.2, "centre_eV": -1.6, "lower_mark_eV": -4.5, "upper_mark_eV": -0.3}, "Ni 3d": {"electrons_per_atom": 9.0, "centre_eV": -1.46, "lower_mark_eV": -3.0, "upper_mark_eV": -0.5}, "As 4s": {"electrons_per_atom": 1.6, "centre_eV": -10.99, "lower_mark_eV": -11.4, "upper_mark_eV": -9.1}, "As 4p": {"electrons_per_atom": 4.2, "centre_eV": -3.09, "lower_mark_eV": -4.7, "upper_mark_eV": -0.6}}, "states_at_the_fermi_level_per_eV_per_atom": 0.3, "mean_states_per_eV_per_atom_in_ranges_from_the_fermi_level": {"−1.5 to 0 eV": 1.55, "−0.3 to 0 eV": 0.49, "0 to 0.3 eV": 0.33, "0 to 1.5 eV": 0.41}, "shares_at_the_fermi_level_percent": {"Ni 3d": 48, "As 4p": 25, "La 5d": 11, "Sr 4d": 6, "La 4f": 2, "As 4s": 1, "the rest": 7}, "states_at_the_fermi_level_per_eV_per_atom_of_its_element": {"Sr 4d": 0.1, "La 5d": 0.2, "La 4f": 0.044, "Ni 3d": 0.43, "As 4s": 0.01, "As 4p": 0.22}}, "structure": {"cell": {"a": 4.113, "c": 8.621}, "sites": [["Sr", "1a", 0, 0, 0], ["La", "1b", 0, 0, 0.5], ["Ni", "2d", "1/3", "2/3", 0.2645], ["As", "2d", "1/3", "2/3", 0.7452]], "relaxed_in": "r²SCAN", "starting_structure": "a calculated one from the Open Quantum Materials Database"}, "ground_state": {"method": "r²SCAN", "program": "our DFT code", "energy_above_hull_meV_per_atom": 15, "magnetic_order": "none"}, "notes_on_the_results": {"notes": ["Part of La 5d lies far down, among the s bands, which pull its lower mark down to −8.5 eV, and can pull its centre too, which comes out at −2.68 eV, so neither is given as a value.", "Within 1.5 eV of the Fermi level the density of states, per eV and atom and averaged over about 0.1 eV, is highest (3.95) at −1.45 eV. It stays above half of that from −1.68 to −1.23 eV, which reaches beyond those 1.5 eV. Within 1.5 eV of the Fermi level it is lowest (0.24) at +1.05 eV."]}, "run_times": {"this_property": ["Our DFT code, r²SCAN single point with density of states, 2 runs (6 atoms, 400 k-points, 2,592-point k-mesh for the density of states): 12 to 13 s each on 16 vCPUs (AMD EPYC).", "Of these, the runs added for the analysis of the shells (methods run: r²SCAN) used 3.5 vCPU-minutes.", "Of these, the runs added for the analysis of the Fermi level (methods run: r²SCAN) used 3.2 vCPU-minutes.", "A calculation may also rest on runs that weren't added for it."]}}